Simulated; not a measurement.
{"formula": "RhPd2Sn2", "space_group": "Cmc2_1", "property": "Bader charges", "method": {"name": "r²SCAN, with Bader's analysis of the density", "program": "our DFT code", "known_error": "In our tests on over 100 crystals, our DFT code's and VASP's mean charges of an element differed by 0.01 e in the median, and by about 0.3 e at most, in perchlorates, where our DFT code's match a calculation with all the electrons."}, "notes": ["Sites are numbered by element in the order of the structure's list, and are given only where an element's atoms differ by 0.05 e or more.", "A Bader charge is not an oxidation state: in a salt it's usually smaller, and in an alloy it also counts how the atoms share the space.", "Our own script averages the atoms' charges, and gives any maximum of the density on a bond between two like atoms of a non-metal or metalloid to those atoms.", "Electrons between the atoms, as in an electride, count as an atom's unless the density has a maximum there.", "The values leave out spin–orbit coupling."], "structure": {"cell": {"a": 4.327, "b": 14.38, "c": 5.531}, "sites": [["Rh", "4a", 0, 0.1278, 0], ["Pd", "4a", 0, 0.3275, 0.1674], ["Pd", "4a", 0, 0.4755, 0.7592], ["Sn", "4a", 0, 0.0631, 0.5318], ["Sn", "4a", 0, 0.2897, 0.6829]], "relaxed_in": "r²SCAN", "starting_structure": "a calculated one from the Alexandria database"}, "values": {"mean_charges_e": {"Rh": -0.51, "Pd": -0.46, "Sn": 0.71}, "charges_of_unlike_sites_e": {"Pd1": -0.52, "Pd2": -0.39}, "mean_basin_volumes_Å3": {"Rh": 17.8, "Pd": 17.2, "Sn": 16.9}}, "ground_state": {"method": "r²SCAN", "program": "our DFT code", "energy_above_hull_meV_per_atom": 45, "magnetic_order": "none"}, "run_times": {"this_property": ["Our DFT code, r²SCAN single point with Bader charges (10 atoms, 560 k-points): 87 s on 4 vCPUs (AMD EPYC)."]}}